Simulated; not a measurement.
{"formula": "Ag2BiO3", "space_group": "Pnn2", "property": "refractive index and optical absorption", "method": {"name": "r²SCAN by independent particles, moved to HSE06's gap, without excitons, local fields, phonons or spin–orbit coupling", "program": "dft", "known_error": "In our tests on 54 crystals with direct gaps over 1.2 eV, it missed the refractive index measured below the gap by 3% on average, while Abbe numbers were about a quarter too high, and absorption near the edge was often only half the measured."}, "notes": ["If p, d or f levels of Bi form a band edge, spin–orbit coupling mixes them, which can brighten a weak or forbidden transition, though not one that parity forbids, and can shrink the spread between polarisations.", "The onsets share the error of HSE06's gap. In our tests on 80 compounds of Cu or Ag, HSE06 missed the measured gap by 0.35 eV on average, and was usually too narrow.", "Coordinates of k are in the reciprocal axes of the conventional cell.", "The remaining notes are on the crystal's structure and ground state.", "r²SCAN puts Cu's and Ag's filled d levels too high, so such a compound's gap is typically 0.8 to 1.5 eV too narrow, and can close."], "caution": "Some of these results are doubtful; see the notes after them.", "values": {"refractive_index_at_long_wavelengths": 2.73, "electronic_permittivity": 7.47, "refractive_index_at_589_nm": 2.98, "refractive_index_at_589_nm_by_polarisation": {"along a": 2.98, "along b": 2.69, "along c": 3.45}, "birefringence_at_long_wavelengths": 0.131, "birefringence_at_589_nm": 0.752, "abbe_number": null, "onset_of_direct_absorption_at_1_per_μm_eV": 1.64, "onset_above_band_gap_eV": 0.06, "onset_of_direct_absorption_at_10_per_μm_eV": 1.87, "direct_absorption_at_589_nm_per_μm": 30, "efficiency_of_an_ideal_solar_cell_0.5_μm_thick_by_direct_absorption_percent": 28.4}, "structure": {"cell": {"a": 6.041, "b": 6.302, "c": 9.595}, "sites": [["Ag", "4c", 0.0278, 0.2532, 0], ["Ag", "4c", 0.2467, 0.0011, 0.2569], ["Bi", "2a", 0, 0, 0.6459], ["Bi", "2b", 0, 0.5, 0.3554], ["O", "4c", 0.1085, 0.7139, 0.5075], ["O", "4c", 0.1738, 0.6844, 0.1968], ["O", "4c", 0.1969, 0.8214, 0.8186]], "relaxed_in": "r²SCAN", "starting_structure": "a measured one from the Crystallography Open Database"}, "measured": ["The measured optical gap is about 1.25 eV, at an unstated temperature, by spectroscopic ellipsometry, on a polycrystal, taken here to be of the form with space group Pnn2 (Oudah et al., arXiv:2106.09075, 2021).", "A measured optical gap includes the effect of vibrations, which usually narrow it, by as much as 1 eV in the widest gaps. The exciton's binding lowers it too, and only some calculations include that. It can lie above a calculated one where the gap is indirect or forbidden, or where it is read from a Tauc plot, which depends on the kind of transition that is assumed."], "ground_state": {"method": "r²SCAN", "program": "dft", "energy_above_hull_meV_per_atom": 0, "magnetic_order": "none"}, "notes_on_the_results": {"notes": ["Every transition is moved up by 0.61 eV, which makes the least direct gap 1.58 eV, as in HSE06. That is also its band gap.", "The transition across r²SCAN's least direct gap, at the zone-boundary point k = (0.5, 0.5, 0.5), is weak: its Kane energy 2|p|²/m is 0.14 eV, as a mean over polarisations (0.42 along a, 0.00 along b and 0.00 along c). No transition at that point up to 3.0 eV higher has a mean Kane energy of 1 eV.", "Some polarisation reaches 1 per μm at 1.59 eV, and at 1.80 eV all of them do, a spread of 0.21 eV. By axis, it is first reached at 1.59 eV along a, 1.80 eV along b and 1.72 eV along c.", "Up to 9 eV, the mean ε₂, smoothed, has peaks of 8.2 at 2.1 eV and 6.0 at 5.2 eV.", "Light of 589 nm lies above the direct gap, so the index there is the real part of a complex one, which we haven't tested and which can change fast with the wavelength. The mean index doesn't rise from 656 nm to 486, where it is 3.92 and 2.63, so it has no Abbe number.", "Sunlight (AM1.5G) offers 26.1 mA/cm² above the band gap of 1.58 eV, of which a film 500 nm thick on a mirror, with no reflection at its front, absorbs 24.1. With only the radiative loss of a perfect absorber with that gap, a film's efficiency would be 28.4%.", "Spin–orbit coupling, which is left out, narrows the least direct gap by 0.06 eV, and may move the onsets by as much."]}, "run_times": {"this_property": ["HSE06 single point with band energies (24 atoms, 54 k-points, bands at 4 k-points): 2.5 min on 16 vCPUs (AMD EPYC).", "r²SCAN single point with independent-particle optics, 2 runs (24 atoms, 75 k-points): 59 s (1 k-point for the optics, 32 empty bands) and 13 min (77 empty bands) on 4 vCPUs (AMD EPYC).", "Together these used 96 vCPU-minutes."]}}